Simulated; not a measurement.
{"formula": "RaSbO2Br", "space_group": "Cmcm", "property": "refractive index and optical absorption", "method": {"name": "r²SCAN by independent particles, moved to HSE06's gap, without excitons, local fields, phonons or spin–orbit coupling", "program": "dft", "known_error": "In our tests on 54 crystals with direct gaps over 1.2 eV, it missed the refractive index measured below the gap by 3% on average, while Abbe numbers were about a quarter too high, and absorption near the edge was often only half the measured."}, "notes": ["If p, d or f levels of Sb form a band edge, spin–orbit coupling mixes them, which can brighten a weak or forbidden transition, though not one that parity forbids, and can shrink the spread between polarisations.", "The onsets share the error of HSE06's gap. In our tests on 31 oxides and halides of Zn, Cd, Ga, In, Ge, Sn or Sb, HSE06's gap was nearly always narrower than the measured one, by 0.55 eV on average.", "Coordinates of k are in the reciprocal axes of the conventional cell.", "The remaining notes are on the crystal's structure and ground state.", "Nearly all the compounds of Ra from which the hull is built are copies of like elements' compounds, so a missing competing phase is likelier than usual.", "The gap in r²SCAN is typically 20 to 30% too narrow, by our tests."], "values": {"refractive_index_at_long_wavelengths": 1.96, "electronic_permittivity": 3.86, "refractive_index_at_589_nm": 2.01, "refractive_index_at_589_nm_by_polarisation": {"along a": 2.01, "along b": 1.95, "along c": 2.07}, "birefringence_at_long_wavelengths": 0.11, "birefringence_at_589_nm": 0.118, "abbe_number": 27, "onset_of_direct_absorption_at_1_per_μm_eV": 4.39, "onset_above_band_gap_eV": 0.79, "onset_of_direct_absorption_at_10_per_μm_eV": 5.16, "direct_absorption_at_589_nm_per_μm": 0, "efficiency_of_an_ideal_solar_cell_0.5_μm_thick_by_direct_absorption_percent": 0.1}, "structure": {"cell": {"a": 6.065, "b": 14.055, "c": 5.615}, "sites": [["Ra", "4c", 0, 0.1209, 0.25], ["Sb", "4c", 0, 0.4372, 0.25], ["O", "8e", 0.2895, 0, 0], ["Br", "4c", 0, 0.7474, 0.25]], "relaxed_in": "r²SCAN", "starting_structure": "a guess, made by putting other elements into another crystal's structure, with its cell estimated from like compounds, by learned potentials and a fit to DFT's volumes"}, "ground_state": {"method": "r²SCAN", "program": "dft", "energy_above_hull_meV_per_atom": 0, "magnetic_order": "none"}, "notes_on_the_results": {"notes": ["Every transition is moved up by 0.62 eV, which makes the least direct gap 3.62 eV, as in HSE06. That is also its band gap, to within 0.02 eV.", "The transition across r²SCAN's least direct gap, at a point near k = (0.37, 0, 0), is forbidden or nearly so: its Kane energy 2|p|²/m is under 0.01 eV. The first transition at that point whose mean Kane energy is 1 eV or more lies 1.32 eV higher.", "Direct absorption that is under 1 per μm, but can still matter in a thick piece, begins at the least direct gap of 3.62 eV.", "Some polarisation reaches 1 per μm at 4.27 eV, and at 5.20 eV all of them do, a spread of 0.93 eV. By axis, it is first reached at 5.20 eV along a, 4.27 eV along b and 4.76 eV along c.", "Up to 11 eV, the mean ε₂, smoothed by 0.1 eV, has peaks of 4.2 at 5.8 eV, 5.1 at 7.2 eV and 4.8 at 9.6 eV."]}, "run_times": {"this_property": ["HSE06 single point with band energies (10 atoms, 48 k-points, bands at 4 k-points): 24 s on 16 vCPUs (Intel Xeon).", "r²SCAN single point with independent-particle optics, 2 runs (10 atoms, 80 k-points): 24 s (1 k-point for the optics, 31 empty bands) and 5.0 min (55 empty bands, k·p interpolation between the k-points) on 4 vCPUs (Intel Xeon).", "Together these used 28 vCPU-minutes."]}}